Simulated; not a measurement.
{"formula": "K3La2BiS6", "space_group": "C2/m", "property": "Bader charges", "method": {"name": "r²SCAN+rVV10, with Bader's analysis of the density", "program": "our DFT code", "known_error": "In our tests on over 100 crystals, our DFT code's and VASP's mean charges of an element differed by 0.01 e in the median, and by about 0.3 e at most, in perchlorates, where our DFT code's match a calculation with all the electrons."}, "notes": ["A Bader charge is not an oxidation state: in a salt it's usually smaller, and in an alloy it also counts how the atoms share the space.", "Our own script averages the atoms' charges, and gives any maximum of the density on a bond between two like atoms of a non-metal or metalloid to those atoms.", "The values leave out spin–orbit coupling.", "The remaining notes are on the crystal's structure and ground state.", "Without spin–orbit coupling, the gap in r²SCAN+rVV10 of a compound of Pb, Bi or Po can be far wider than the real one, as it is in PbTe and Bi₂Te₃.", "With spin–orbit coupling a gap in r²SCAN+rVV10 is usually too narrow, so it needn't be nearer the real one than the gap without."], "structure": {"cell": {"a": 7.305, "b": 12.651, "c": 7.673, "beta": 108.49}, "sites": [["K", "2a", 0, 0, 0], ["K", "4g", 0, 0.3346, 0], ["La", "4h", 0, 0.1668, 0.5], ["Bi", "2d", 0, 0.5, 0.5], ["S", "4i", 0.2418, 0, 0.7124], ["S", "8j", 0.2355, 0.3355, 0.7131]], "relaxed_in": "r²SCAN+rVV10", "starting_structure": "a calculated one from the Alexandria database"}, "values": {"mean_charges_e": {"K": 0.81, "La": 1.92, "Bi": 1.38, "S": -1.27}, "mean_basin_volumes_Å3": {"K": 21.2, "La": 21.4, "Bi": 22.6, "S": 34.6}}, "ground_state": {"method": "r²SCAN+rVV10", "program": "our DFT code", "energy_above_hull_meV_per_atom": 0, "magnetic_order": "none"}, "run_times": {"this_property": ["Our DFT code, r²SCAN+rVV10 single point with Bader charges (12 atoms, 5×5×5 k-mesh): 10 s on 16 vCPUs (AMD EPYC)."]}}